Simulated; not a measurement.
{"formula": "Ra6Po5", "space_group": "C2/m", "property": "electric field gradients and quadrupole couplings", "method": {"name": "r²SCAN+rVV10", "program": "dft", "known_error": "In our tests on 74 crystals, 83 quadrupole couplings of various elements lay typically 10% from the measured ones, and within 25% four times in five, though small ones can be far off."}, "notes": ["The gradients are for atoms at rest. Vzz is the tensor's principal value of largest size. A site's number counts its element's sites in the structure's order.", "Spin–orbit coupling is left out, which can move the gradients at and beside Po. In our tests it moved some heavy elements' by next to nothing, and Bi's in Bi₂Se₃ by over half.", "The remaining notes are on the crystal's structure and ground state.", "Nearly all the compounds of Po and Ra from which the hull is built are copies of like elements' compounds, so a missing competing phase is likelier than usual.", "Without spin–orbit coupling, the gap in r²SCAN+rVV10 of a compound of Pb, Bi or Po can be far wider than the real one, as it is in PbTe and Bi₂Te₃."], "caution": "The crystal's structure or ground state is in some doubt; see the notes after the results.", "structure": {"cell": {"a": 8.956, "b": 15.506, "c": 8.958, "beta": 109.52}, "sites": [["Ra", "4i", 0.2554, 0, 0.748], ["Ra", "8j", 0.2546, 0.1635, 0.2537], ["Po", "2a", 0, 0, 0], ["Po", "4g", 0, 0.3304, 0], ["Po", "4h", 0, 0.1662, 0.5]], "relaxed_in": "r²SCAN+rVV10", "starting_structure": "a guess, made by putting other elements into another crystal's structure, with its cell estimated from like compounds, by learned potentials and a fit to DFT's volumes"}, "values": {"sites": {"Ra1": {"Vzz_1e21_V_per_m2": 9.38, "asymmetry": 0.06}, "Ra2": {"Vzz_1e21_V_per_m2": 9.18, "asymmetry": 0.04}, "Po1": {"Vzz_1e21_V_per_m2": -4.84, "asymmetry": 0.77, "Vzz_axis": "along b"}, "Po2": {"Vzz_1e21_V_per_m2": -2.91, "asymmetry": 0.08, "Vzz_axis": "at 26° to its shortest bond (to Ra)"}, "Po3": {"Vzz_1e21_V_per_m2": -2.51, "asymmetry": 0.04, "Vzz_axis": "at 54° to its shortest bond (to Ra)"}}}, "ground_state": {"method": "r²SCAN+rVV10", "program": "dft", "energy_above_hull_meV_per_atom": 52, "magnetic_order": "none"}, "notes_on_the_results": {"notes": ["By Löwdin's projections, Po1's p orbital along the axis of Vzz holds 1.55 electrons, and the two across it 1.55 each on average; Po2's p orbital along the axis of Vzz holds 1.55 electrons, and the two across it 1.55 each on average; Po3's p orbital along the axis of Vzz holds 1.55 electrons, and the two across it 1.54 each on average. These counts move charge from anions to cations, so they compare only between sites with like neighbours, and to about 0.03 electron. In our tests an imbalance of under 0.2 electron followed the gradient poorly.", "We haven't compared a gradient at Ra1, Ra2, Po1, Po2 and Po3 with measurement, so the known error doesn't cover it.", "The remaining notes are on the crystal's structure and ground state.", "One compound that might be among its lowest competing phases, Ra₃Po₂ (structure by analogy, space group I-42d, with 40 atoms in its primitive cell), went uncalculated, so the energy above the hull may be too low."]}, "run_times": {"this_property": ["r²SCAN+rVV10 single point with electric field gradients (11 atoms, 84 k-points): 40 s on 16 vCPUs (Intel Xeon).", "r²SCAN+rVV10 single point (11 atoms, 84 k-points): 26 s on 16 vCPUs (AMD EPYC).", "Together these used 18 vCPU-minutes."]}}